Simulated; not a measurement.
{"film": "amorphous InGaZnO₄ (cooled at 3 K/ps)", "defect": "an oxygen vacancy", "method": "Plane-wave PAW DFT in VASP 6.6.1, with the potentials In_d, Ga_d_GW, Zn, O and H, at 450 eV, in a periodic amorphous cell of about 72 metal atoms, made self-consistent at the one k-point (¼, ¼, ¼). Each run begins with a rough one in PBEsol, which in a charged cell gives a BRMIX warning, as it starts from neutral atoms. Every run is a single point at a structure that r²SCAN relaxed in our DFT code, in a cell that a learned potential had quenched. A defect's structure is a minimum from a search about one site. It needn't be the lowest there, nor its charge the stable one. The cell has one defect for about 100 O, and a uniform background cancels any charge. Its O are matched to the perfect film's by the least movement, which also names any vacant site, and a distance from the defect is from the nearest of that site and its H. The O K edge is the absorption of X-rays by one O's 1s electron, in the dipole approximation, as the mean of three polarisations. The cell is made self-consistent, without spin, with a whole 1s electron or half of one taken from that O and from the cell, in the meta-GGA r²SCAN or LAK. With that density held, the empty levels are found at four special k-points. A line's energy is its level, plus the cost in total energy of the whole hole in the same functional, plus one constant for each method, which puts crystalline ZnO's highest peak at 537.6 eV, the median of seven published spectra, which span 1.1 eV. Lines are Gaussians, 1 eV wide at half height, and there are no vibrations or excitations of a second electron. Everything is for 528 to 548 eV. The edge is where the cross-section first reaches 0.25 Mb, the mean energy is weighted by it, and a peak is a maximum that stands out by 3% of the highest. An initial-state shift is the depth of r²SCAN's 1s level with no hole, less the mean in the perfect cell. For that, the levels of the half of the atoms that lie furthest from the defect are aligned with the perfect cell's. The O is the hydroxyl's, or at a vacancy the one within 4 Å whose level the vacancy changes most, up or down. It's compared with the O at the same site of the perfect film. A film's spectrum would be the mean over all its O. In, Ga and Zn count as bonded to O within 2.65, 2.35 and 2.5 Å, and to H within 2.45, 2.2 and 2.25, and H to O within 1.3.", "film's_making": "The film is modelled by 8 cubic, periodic and stoichiometric cells of 168 atoms, with no surface and no hydrogen of their own. A learned potential cooled each from a melt, at 3 K/ps from 1,900 to 700 K, at no pressure. r²SCAN relaxed the cells to zero pressure, though a cube keeps a shear stress of about 1 GPa, and aged them: it put a vacancy (neutral, and +2) or a proton at each O, or a hydride beside each metal atom, relaxed, undid that and relaxed again, and kept any form that was over 0.04 eV lower with no O–O or metal–metal bond. A wider search can still find lower ones. A sputtered or ALD film isn't made so, and its structure may differ.", "known_errors": "At three sites in r²SCAN with a whole hole, a 3×3×3 mesh in place of the four k-points changed the cross-section by 1% on average, and moved the edge and peaks by at most 0.1 eV, though a faint peak can come or go. No larger cell was tried, and no second code has repeated a spectrum.", "lab_check": "Six measured peaks of crystalline β-Ga₂O₃, In₂O₃ and Mg(OH)₂ were compared with our nearest ones. On the scale that we had fixed beforehand, from the highest peaks of ZnO and MgO, r²SCAN's with a whole hole were 1.0 eV off on average, or 30% of the peaks' spacing, which misses our bar of 15%. That matched different peaks of MgO, so after seeing the spectra we set the scale here on ZnO alone. On it the miss is 0.5 eV (15%) with a whole hole in either functional, which is no fresh test. Half a hole does as well on the oxides, but gives no separate first peak in the hydroxide. The heights weren't checked, and we found no measured spectrum of a film like these or of a defect.", "series": "O K edges: oxygen vacancies in amorphous InGaZnO₄ (cooled at 3 K/ps)", "cell": {"name": "cell 5, site 112", "atoms_with_no_defect": "In24 Ga24 Zn24 O96", "side_Å": 12.88, "film's_density_g/cm³": 5.88}, "charge": "0", "metals_about_the_vacant_site_in_the_perfect_film": "In2GaZn", "atoms_within_4_Å_of_the_defect_or_described_below,_by_their_numbers_in_this_cell,_xyz_in_Å": "the vacant site: 0.00 0.00 0.00; Zn 62: 0.59 -1.36 0.34; In 2: -1.60 -0.01 0.97; Ga 41: 0.64 0.62 -1.86; O 104: 1.88 -0.43 -0.89; O 80: -1.09 2.10 1.19; O 112: 1.31 2.30 -1.04; O 117: -1.05 1.67 -2.07; In 1: 0.86 2.72 1.00; O 165: -0.32 -1.08 -2.83; O 97: 0.56 -3.05 -0.81; O 85: -0.54 0.18 3.16; O 130: 1.99 1.51 2.14; O 95: -3.29 0.19 -0.38; O 94: 0.75 -2.59 1.93; Ga 34: -2.87 1.33 -1.71; Ga 31: 1.23 0.57 3.50; O 143: -2.69 -1.57 2.28; Ga 38: 0.30 -2.80 -2.66; O 121: 1.20 0.90 -3.63; Zn 68: 3.81 -0.25 -1.02; In 6: -0.76 -1.94 3.39", "about_this_form": ["In r²SCAN this form's highest filled level lies 0.3 to 0.7 eV under the conduction edge. ", "The film doesn't go back once this defect is undone, so its changes include a lasting rearrangement."], "O": "atom 121", "is": "the most changed O within 4 Å", "neighbours_(and_how_many_O_each_metal_has)": "Ga at 1.88 Å (4 O), Ga at 1.88 Å (5 O), In at 2.07 Å (5 O)", "from_the_defect_Å": 3.93, "in_the_perfect_film": "Ga at 1.87 Å (4 O), Ga at 1.95 Å (6 O), In at 2.07 Å (5 O)", "moved_from_there_Å": 0.21, "initial-state_shift_in_r²SCAN_eV": 0.08, "of_which_the_change_from_the_perfect_film_eV": 0.31, "absorption_in_the_perfect_film": {"cross-section_in_Mb_at_every_0.5_eV_from_528_eV": {"r²SCAN, whole hole": "0.00 0.00 0.00 0.00 0.00 0.01 0.02 0.07 0.19 0.39 0.61 0.74 0.73 0.85 1.02 0.94 0.78 0.82 0.90 0.88 0.75 0.60 0.61 0.69 0.70 0.70 0.66 0.62 0.55 0.44 0.38 0.33 0.29 0.27 0.29 0.30 0.30 0.33 0.35 0.34 0.31", "r²SCAN, half a hole": "0.00 0.00 0.00 0.00 0.00 0.02 0.05 0.11 0.21 0.36 0.52 0.58 0.59 0.78 1.04 0.96 0.85 0.93 1.02 1.08 0.89 0.71 0.77 0.87 0.90 0.86 0.88 0.89 0.76 0.62 0.52 0.42 0.36 0.35 0.36 0.35 0.36 0.39 0.39 0.36 0.34", "LAK, whole hole": "0.00 0.00 0.00 0.00 0.00 0.01 0.03 0.08 0.20 0.39 0.60 0.72 0.70 0.83 1.03 0.95 0.78 0.79 0.85 0.84 0.72 0.59 0.57 0.65 0.67 0.68 0.65 0.60 0.54 0.44 0.38 0.33 0.28 0.26 0.28 0.29 0.29 0.32 0.35 0.34 0.31"}, "peaks_in_eV_(and_Mb)": {"r²SCAN, whole hole": "535.1 (1.03), 537.1 (0.91), 540.2 (0.70), 547.1 (0.35)", "r²SCAN, half a hole": "535.1 (1.05), 537.4 (1.08), 539.9 (0.90), 541.3 (0.90), 546.7 (0.40)", "LAK, whole hole": "535.1 (1.04), 537.2 (0.86), 540.4 (0.69), 547.0 (0.35)"}, "edge_eV": {"r²SCAN, whole hole": 532.17, "r²SCAN, half a hole": 532.14, "LAK, whole hole": 532.15}, "mean_energy_eV": {"r²SCAN, whole hole": 538.67, "r²SCAN, half a hole": 539.05, "LAK, whole hole": 538.66}}, "absorption_with_the_defect": {"cross-section_in_Mb_at_every_0.5_eV_from_528_eV": {"r²SCAN, whole hole": "0.00 0.00 0.00 0.00 0.00 0.00 0.01 0.03 0.11 0.30 0.53 0.63 0.60 0.55 0.61 0.90 1.20 1.34 1.39 1.27 0.99 0.71 0.57 0.57 0.53 0.51 0.49 0.42 0.40 0.40 0.33 0.29 0.26 0.24 0.25 0.27 0.31 0.36 0.37 0.36 0.34", "r²SCAN, half a hole": "0.00 0.00 0.00 0.00 0.00 0.01 0.03 0.07 0.17 0.32 0.45 0.47 0.45 0.44 0.56 0.79 0.98 1.22 1.47 1.55 1.40 1.08 0.94 0.84 0.76 0.72 0.64 0.60 0.59 0.49 0.42 0.36 0.32 0.31 0.31 0.34 0.38 0.41 0.41 0.38 0.35", "LAK, whole hole": "0.00 0.00 0.00 0.00 0.00 0.00 0.01 0.04 0.12 0.30 0.53 0.62 0.59 0.55 0.63 0.93 1.19 1.31 1.36 1.22 0.92 0.66 0.54 0.54 0.51 0.49 0.48 0.43 0.40 0.39 0.34 0.29 0.25 0.23 0.25 0.27 0.30 0.34 0.36 0.35 0.33"}, "peaks_in_eV_(and_Mb)": {"r²SCAN, whole hole": "533.5 (0.63), 536.9 (1.39)", "r²SCAN, half a hole": "537.4 (1.55), 546.6 (0.41)", "LAK, whole hole": "533.5 (0.62), 536.9 (1.36)"}, "edge_eV": {"r²SCAN, whole hole": 532.4, "r²SCAN, half a hole": 532.28, "LAK, whole hole": 532.38}, "mean_energy_eV": {"r²SCAN, whole hole": 538.64, "r²SCAN, half a hole": 539.07, "LAK, whole hole": 538.62}}, "change_from_the_perfect_film_eV": {"edge": {"r²SCAN, whole hole": 0.23, "r²SCAN, half a hole": 0.14, "LAK, whole hole": 0.23}, "mean energy": {"r²SCAN, whole hole": -0.02, "r²SCAN, half a hole": 0.01, "LAK, whole hole": -0.04}}, "run_times": ["r²SCAN ground state, with core levels and field gradients, in VASP, 2 runs (167 to 168 atoms): 863 to 1,006 s each on 16 vCPUs (AMD EPYC).", "r²SCAN single point with a core hole, and its absorption at that density, in VASP, 2 runs (167 to 168 atoms): 1,957 to 2,217 s each on 16 vCPUs (AMD EPYC, Intel Xeon).", "r²SCAN single point with half a core hole, and its absorption at that density, in VASP, 2 runs (167 to 168 atoms): 2,214 to 2,815 s each on 16 vCPUs (AMD EPYC).", "LAK single point with a core hole, and its absorption at that density, in VASP, 2 runs (167 to 168 atoms): 2,330 to 2,855 s each on 16 vCPUs (AMD EPYC, Intel Xeon).", "LAK ground state, with core levels and field gradients, in VASP, 2 runs (167 to 168 atoms): 1,212 to 1,425 s each on 16 vCPUs (AMD EPYC, Intel Xeon)."]}